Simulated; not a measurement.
{"formula": "KZrSe2F", "space_group": "P2_1/m", "property": "spin–orbit splittings at the band edges", "method": {"name": "r²SCAN with spin–orbit coupling", "program": "dft", "known_error": "In our tests on 11 semiconductors with no atom heavier than tellurium, r²SCAN's split-off energies were typically 5% under the measured ones (in Carrier and Wei, arXiv:cond-mat/0403409), while its gaps are usually too narrow, and its spin splittings have had only one test against measurement (Sakano et al., arXiv:1205.3005)."}, "notes": ["The bands, and so the gap, were made self-consistent with spin–orbit coupling, with no atom moved.", "The crystal has an inversion, which with time reversal keeps every level twofold, so no band's spins are split.", "Coordinates of k are in the reciprocal axes of the conventional cell.", "The remaining notes are on the crystal's structure and ground state.", "The gap in r²SCAN+rVV10 is typically 20 to 30% too narrow, by our tests."], "values": {"r²SCAN_gap_without_the_coupling_eV": 1.52, "r²SCAN_gap_with_the_coupling_eV": 1.46, "valence_top_at": "Γ", "conduction_bottom_at": "zone-boundary point k = (0.5, 0, 0)", "valence_spin_splitting_meV": 0, "valence_spin_splitting_coefficient_α_eV_Å": 0, "conduction_spin_splitting_meV": 0, "conduction_spin_splitting_coefficient_α_eV_Å": 0}, "structure": {"cell": {"a": 7.554, "b": 3.876, "c": 8.904, "beta": 108.17}, "sites": [["K", "2e", 0.1876, 0.25, 0.298], ["Zr", "2e", 0.3241, 0.25, 0.8173], ["Se", "2e", 0.6539, 0.25, 0.3766], ["Se", "2e", 0.6998, 0.25, 0.9696], ["F", "2e", 0.0462, 0.25, 0.7488]], "relaxed_in": "r²SCAN+rVV10", "starting_structure": "a calculated one from the Alexandria database"}, "ground_state": {"method": "r²SCAN+rVV10", "program": "dft", "energy_above_hull_meV_per_atom": 0, "magnetic_order": "none"}, "notes_on_the_results": {"notes": ["Without the coupling, neither edge is a threefold level that lies clear of the other bands, so no split-off energy is given."]}, "run_times": {"this_property": ["r²SCAN single point, 2 runs (10 atoms): 7 s (36 k-points) and 15 s (160 k-points) on 4 vCPUs (AMD EPYC).", "r²SCAN single point with band energies (10 atoms, 36 k-points, bands at 102 k-points): 9 s on 16 vCPUs (AMD EPYC).", "r²SCAN single point with band energies (10 atoms, 36 k-points, bands at 21 k-points): 12 s on 4 vCPUs (AMD EPYC).", "r²SCAN+SOC single point with band energies (10 atoms, 36 k-points, with a search for the band edges over many further k-points): 12 s on 16 vCPUs (AMD EPYC).", "Together these used 7.9 vCPU-minutes."]}}